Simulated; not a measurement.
{"material": "amorphous SiO₂/largely crystalline HfO₂ with an oxide layer of 75% Dy and 25% Zr", "family": "dipole layers between amorphous silica and largely crystalline hafnia", "design": {"dopant": "Dy", "codopant": "Zr", "share": 25}, "added_cations_1e14_per_cm2": {"Dy": 5.44, "Zr": 1.81}, "method": "Learned potentials made this structure. NEP89 quenched the two films, and PET-MAD relaxed them, and then, with every mass set to 25 u, melted the middle of the stack at 5000 K, held it at 3200 K for 4.5 ps, cooled it to 1400 K in 9 ps and then to 100 K, and relaxed it. r²SCAN in our DFT code at 500 eV (PAW, Γ point, dipole correction) then relaxed it for up to 12 steps, towards 0.12 eV/Å. Atoms tagged 0 stayed where the potentials put them, and those tagged 2 moved as one body. The undoped stacks' and crystalline oxides' values were calculated beforehand in our DFT code, with the same PAW files. A threshold shift is the vacuum step of a blank, which is the same stack with a layer of HfO₂, less this stack's. The learned potential is poor for open 4f shells, so it melted Y in place of Dy, and only the DFT relaxation tells the two apart. There Dy is trivalent, with its 4f electrons held in the core, so their levels are left out of the gap.", "check_against_measurements": "This method missed its check: for six elements, differences between mean shifts were 0.32 V off, where 0.25 was allowed and predicting no change gives 0.44. That supports a large change's direction, and not its size. The other quantities are unchecked. Measured with Dy alone, in other stacks: about −0.25 V from a 1 nm cap, of which an unknown share reached the interface (Van Elshocht et al., Journal of Vacuum Science and Technology B 27, 209, 2009). No measured shift was compared for Zr.", "limits": "There is no silicon channel, gate metal or fixed charge, and the layer was put at the interface by hand. The potentials have no explicit long-range electrostatics. PET-MAD's energies favour large dipoles more than r²SCAN's do, so it probably exaggerates differences between layers. The slab's free faces can set its gap. The melt's height is fixed by an assumed volume for each oxide, which the added thickness mostly repeats.", "note": "This is one small glass. Its step scatters from glass to glass by 0.6 to 1.2 V, depending on the layer, so only the mean of many is a prediction. A state's shares are as our DFT code divides it among the atoms, and another division would give other shares.", "caution": "Some of these results are doubtful; see the notes after them.", "zero_of_the_shifts": "The blank only adds HfO₂ to HfO₂, which should shift nothing, yet its vacuum step lies 0.26 ± 0.05 V from that of the stack with no layer, for an unknown cause. So the zero of these shifts is unsure by about that much, and those from the blank were mostly more negative than the measured ones.", "threshold_shift_of_all_cells_V": {"mean": -0.361, "standard_error": 0.074, "cells": 127, "mean_from_the_stack_with_no_layer": -0.1}, "r2SCAN": {"vacuum_step_hafnia_less_silica_eV": -2.385, "slab_gap_eV": 3.461, "highest_filled_state_shares": {"Si": 0.02, "O": 0.95, "Hf": 0.0, "Dy": 0.01, "Zr": 0.01}, "lowest_empty_state_shares": {"Si": 0.0, "O": 0.41, "Hf": 0.58, "Dy": 0.0, "Zr": 0.0}, "threshold_shift_V": 0.602, "largest_force_left_eV_per_angstrom": 0.102, "dopants": {"Dy": {"effective_coordination_number": 5.57, "oxygen_bond_angstrom": 2.267, "share_of_its_oxygens_on_Si": 0.47, "share_of_its_oxygens_on_Hf": 0.6}, "Zr": {"effective_coordination_number": 4.88, "oxygen_bond_angstrom": 2.072, "share_of_its_oxygens_on_Si": 0.55, "share_of_its_oxygens_on_Hf": 0.45}}, "Si_O_Si_bridges": 41, "oxygens_on_one_Si": 15, "O_O_bonds": 0}, "structure_from_the_learned_potentials": {"cell_angstrom": [10.5, 10.5, 29.0], "elements": "Si Si Si O O Si O Si O O O O O Si O Si O Si O O O Si O O Si O O O O O Si Si Si O Si Si O Si O O O O Si O Si O O O O O Si Si O O O Si Si O O O Si O O Si O O O O O O O O O O Hf O Hf Hf Hf O O Hf O O O O O O Hf Hf O Hf Hf O O Hf Hf O O Hf Hf Hf O O O Hf O Hf O Hf Hf O O O O O Hf O O Hf O O O O O O O O O O Hf O O O O O Hf O O Hf O O O Hf Dy Dy O O O O O O O Dy O O Dy O Zr O O Dy Zr Dy O", "tags": "011111111000010101011101111100100011001111100111110000000001000010010111211122221121122112212122121221212111221211121122111121211211222121222221111111111111111111111", "positions_angstrom": [[6.223, 4.49, 6.42], [6.132, 4.328, 9.511], [8.391, 2.483, 10.17], [9.22, 2.342, 14.228], [8.523, 4.418, 12.654], [1.267, 5.685, 10.73], [0.932, 4.961, 9.311], [9.483, 5.703, 13.02], [0.078, 5.744, 11.85], [4.187, 0.811, 5.769], [7.568, 8.087, 5.871], [6.368, 3.982, 7.948], [7.666, 4.291, 5.672], [3.976, 4.326, 11.57], [9.73, 7.758, 7.352], [3.098, 1.352, 11.471], [4.166, 2.169, 7.964], [7.21, 0.567, 12.129], [9.373, 4.705, 7.606], [6.942, 2.081, 12.995], [3.29, 0.446, 12.886], [2.781, 7.043, 14.388], [4.89, 8.663, 6.224], [6.124, 1.516, 15.815], [7.631, 8.217, 12.404], [7.614, 7.96, 10.801], [5.039, 7.878, 10.531], [5.711, 0.071, 12.723], [3.679, 10.112, 8.063], [10.27, 10.38, 7.08], [7.5, 0.169, 9.075], [9.988, 9.17, 8.094], [6.169, 7.696, 6.68], [6.127, 0.39, 8.245], [6.412, 7.388, 9.852], [8.036, 3.191, 13.619], [9.416, 6.224, 5.323], [9.2, 7.764, 5.817], [9.643, 3.43, 9.956], [2.821, 5.724, 17.187], [3.806, 2.755, 12.115], [0.263, 9.262, 11.286], [1.42, 8.771, 10.292], [8.571, 9.499, 8.771], [10.389, 3.931, 8.619], [6.672, 5.8, 9.832], [8.34, 1.537, 8.869], [6.995, 3.253, 10.364], [1.693, 7.175, 10.376], [6.153, 7.92, 13.048], [9.216, 4.729, 5.976], [3.746, 9.859, 6.443], [6.428, 7.874, 8.304], [5.076, 3.48, 5.814], [2.205, 9.547, 5.902], [0.645, 10.102, 5.747], [0.906, 2.618, 6.077], [0.977, 9.071, 8.714], [0.717, 1.18, 5.275], [4.621, 4.241, 10.077], [3.995, 2.358, 6.343], [5.842, 6.102, 6.382], [2.51, 2.918, 5.951], [4.596, 0.791, 8.726], [4.246, 1.003, 10.307], [0.59, 2.769, 7.697], [10.373, 3.712, 5.4], [2.826, 9.441, 10.748], [10.183, 8.895, 5.051], [2.505, 4.93, 11.433], [6.881, 0.11, 10.575], [4.898, 5.016, 12.683], [9.845, 4.588, 22.126], [1.072, 10.465, 16.724], [8.95, 4.342, 18.529], [0.913, 5.963, 20.31], [1.096, 0.453, 22.419], [6.345, 8.361, 23.516], [2.841, 3.115, 23.519], [6.345, 9.835, 22.127], [4.945, 5.01, 20.173], [9.658, 1.692, 19.832], [6.344, 1.863, 21.934], [0.02, 3.255, 19.068], [4.548, 7.343, 19.085], [4.593, 1.818, 23.892], [1.095, 1.823, 23.892], [2.833, 3.641, 18.837], [5.957, 3.192, 19.957], [9.844, 3.117, 23.519], [2.846, 9.838, 22.133], [8.116, 9.804, 18.691], [6.342, 3.113, 23.518], [9.973, 5.596, 14.573], [1.095, 7.071, 23.892], [9.848, 8.366, 23.52], [4.83, 0.635, 17.193], [2.845, 1.865, 21.933], [8.161, 9.786, 12.706], [4.594, 0.451, 22.418], [4.592, 5.7, 22.412], [9.818, 7.039, 19.712], [6.348, 7.111, 21.929], [7.828, 7.868, 19.104], [8.09, 1.818, 23.89], [1.405, 9.779, 18.468], [8.308, 5.666, 20.144], [2.786, 1.963, 19.837], [8.095, 7.068, 23.885], [1.094, 5.704, 22.416], [6.331, 6.502, 18.975], [1.091, 4.265, 23.945], [8.161, 0.297, 20.342], [5.204, 2.613, 18.021], [10.161, 8.919, 19.119], [4.593, 4.259, 23.94], [0.874, 5.704, 15.956], [2.292, 8.071, 18.347], [9.851, 1.867, 21.935], [2.845, 8.364, 23.518], [7.967, 2.901, 19.806], [10.036, 5.988, 17.863], [2.991, 8.188, 13.262], [8.616, 3.292, 16.872], [8.093, 4.261, 23.941], [0.665, 0.654, 14.287], [9.847, 9.838, 22.132], [6.343, 10.216, 18.026], [1.074, 0.73, 20.171], [6.344, 4.585, 22.126], [4.001, 7.577, 17.076], [9.379, 0.778, 18.022], [4.596, 7.066, 23.885], [2.843, 7.115, 21.932], [9.855, 7.117, 21.933], [7.096, 4.031, 14.672], [8.093, 5.7, 22.414], [1.228, 3.715, 16.235], [2.841, 4.587, 22.13], [8.094, 0.45, 22.419], [4.597, 9.508, 23.943], [8.093, 9.51, 23.944], [1.097, 9.513, 23.949], [6.581, 3.338, 16.55], [4.881, 1.807, 13.927], [0.009, 0.609, 12.272], [8.561, 7.062, 13.089], [4.865, 4.232, 15.804], [3.116, 0.565, 18.487], [4.657, 1.673, 20.334], [1.794, 7.74, 15.533], [4.24, 6.952, 15.093], [8.644, 1.53, 11.48], [5.933, 5.96, 14.24], [5.946, 6.88, 17.058], [3.456, 1.726, 15.805], [10.336, 1.832, 16.008], [1.58, 1.585, 11.139], [3.236, 3.624, 16.79], [6.8, 4.593, 18.269], [4.041, 9.48, 16.354], [2.876, 5.925, 19.477], [4.369, 9.063, 11.973], [2.27, 10.018, 14.921], [2.137, 5.584, 14.327]]}, "structure_after_r2SCAN": {"cell_angstrom": [10.5, 10.5, 29.0], "elements": "Si Si Si O O Si O Si O O O O O Si O Si O Si O O O Si O O Si O O O O O Si Si Si O Si Si O Si O O O O Si O Si O O O O O Si Si O O O Si Si O O O Si O O Si O O O O O O O O O O Hf O Hf Hf Hf O O Hf O O O O O O Hf Hf O Hf Hf O O Hf Hf O O Hf Hf Hf O O O Hf O Hf O Hf Hf O O O O O Hf O O Hf O O O O O O O O O O Hf O O O O O Hf O O Hf O O O Hf Dy Dy O O O O O O O Dy O O Dy O Zr O O Dy Zr Dy O", "tags": "011111111000010101011101111100100011001111100111110000000001000010010111211122221121122112212122121221212111221211121122111121211211222121222221111111111111111111111", "positions_angstrom": [[6.223, 4.49, 6.42], [6.186, 4.272, 9.513], [8.439, 2.429, 10.146], [9.503, 2.115, 14.037], [8.716, 4.257, 12.57], [1.388, 5.659, 10.662], [0.986, 4.918, 9.281], [9.622, 5.579, 12.942], [0.196, 5.748, 11.779], [4.187, 0.811, 5.769], [7.568, 8.087, 5.871], [6.368, 3.982, 7.948], [7.666, 4.291, 5.672], [4.06, 4.238, 11.547], [9.73, 7.758, 7.352], [3.132, 1.271, 11.472], [4.166, 2.169, 7.964], [7.304, 0.458, 12.092], [9.373, 4.705, 7.606], [7.102, 1.95, 12.988], [3.386, 0.354, 12.858], [2.998, 6.731, 14.223], [4.89, 8.663, 6.224], [6.372, 1.106, 15.629], [7.733, 8.107, 12.353], [7.708, 7.882, 10.752], [5.108, 7.771, 10.515], [5.812, -0.035, 12.702], [3.679, 10.112, 8.063], [10.27, 10.38, 7.08], [7.504, 0.165, 9.045], [9.988, 9.17, 8.094], [6.169, 7.696, 6.68], [6.127, 0.39, 8.245], [6.486, 7.32, 9.819], [8.286, 3.008, 13.54], [9.416, 6.224, 5.323], [9.2, 7.764, 5.817], [9.667, 3.407, 9.953], [3.116, 5.226, 16.984], [3.818, 2.689, 12.112], [0.329, 9.132, 11.295], [1.479, 8.72, 10.259], [8.571, 9.499, 8.771], [10.389, 3.931, 8.619], [6.745, 5.737, 9.833], [8.34, 1.532, 8.82], [7.043, 3.194, 10.372], [1.814, 7.135, 10.268], [6.266, 7.815, 13.0], [9.216, 4.729, 5.976], [3.746, 9.859, 6.443], [6.428, 7.874, 8.304], [5.076, 3.48, 5.814], [2.205, 9.547, 5.902], [0.645, 10.102, 5.747], [0.906, 2.618, 6.077], [0.977, 9.071, 8.714], [0.717, 1.18, 5.275], [4.674, 4.148, 10.049], [3.995, 2.358, 6.343], [5.842, 6.102, 6.382], [2.51, 2.918, 5.951], [4.596, 0.791, 8.726], [4.281, 0.967, 10.309], [0.59, 2.769, 7.697], [10.373, 3.712, 5.4], [2.884, 9.391, 10.743], [10.183, 8.895, 5.051], [2.625, 4.925, 11.385], [6.905, 0.036, 10.55], [5.083, 4.873, 12.605], [10.19, 3.98, 21.894], [1.397, 10.082, 16.678], [9.271, 3.794, 18.328], [1.242, 5.375, 20.089], [1.441, -0.155, 22.187], [6.69, 7.753, 23.284], [3.186, 2.506, 23.286], [6.69, 9.227, 21.895], [5.256, 4.5, 19.979], [9.963, 1.113, 19.584], [6.69, 1.254, 21.701], [0.329, 2.612, 18.687], [4.902, 6.864, 18.864], [4.938, 1.21, 23.659], [1.44, 1.215, 23.659], [3.117, 3.11, 18.628], [6.312, 2.683, 19.78], [10.19, 2.508, 23.286], [3.191, 9.23, 21.901], [8.42, 9.248, 18.438], [6.687, 2.505, 23.286], [10.142, 5.446, 14.479], [1.44, 6.463, 23.66], [10.193, 7.758, 23.288], [5.165, 0.15, 16.994], [3.19, 1.257, 21.701], [8.262, 9.668, 12.664], [4.94, -0.157, 22.186], [4.938, 5.091, 22.18], [10.157, 6.499, 19.49], [6.693, 6.503, 21.697], [8.184, 7.289, 18.78], [8.436, 1.21, 23.658], [1.768, 9.238, 18.328], [8.657, 5.13, 19.946], [3.133, 1.427, 19.624], [8.441, 6.46, 23.653], [1.439, 5.096, 22.184], [6.645, 5.988, 18.725], [1.436, 3.657, 23.713], [8.488, -0.298, 20.112], [5.553, 2.098, 17.884], [10.489, 8.4, 18.931], [4.938, 3.651, 23.707], [1.125, 5.336, 15.773], [2.605, 7.494, 18.22], [10.196, 1.259, 21.703], [3.191, 7.755, 23.286], [8.337, 2.381, 19.654], [10.354, 5.455, 17.665], [3.176, 7.988, 13.208], [8.835, 2.772, 16.695], [8.438, 3.652, 23.709], [0.744, 0.173, 14.266], [10.192, 9.23, 21.9], [6.639, 9.655, 17.807], [1.406, 0.183, 19.959], [6.689, 3.977, 21.894], [4.274, 7.104, 16.877], [9.584, 0.25, 17.771], [4.941, 6.458, 23.653], [3.189, 6.507, 21.699], [10.201, 6.509, 21.7], [7.421, 3.859, 14.651], [8.439, 5.092, 22.182], [1.438, 3.316, 15.962], [3.187, 3.979, 21.898], [8.44, -0.159, 22.186], [4.942, 8.9, 23.711], [8.439, 8.902, 23.712], [1.442, 8.905, 23.716], [6.802, 2.915, 16.378], [4.988, 1.724, 13.86], [0.062, 0.486, 12.28], [8.594, 6.876, 13.048], [5.007, 3.56, 15.496], [3.508, -0.017, 18.369], [4.997, 1.193, 20.148], [2.087, 7.347, 15.477], [4.461, 6.537, 14.894], [8.721, 1.41, 11.398], [6.273, 5.793, 14.079], [6.215, 6.276, 16.783], [3.637, 1.21, 15.691], [10.541, 1.411, 15.905], [1.609, 1.489, 11.163], [3.381, 3.145, 16.582], [7.116, 4.068, 18.124], [4.319, 9.005, 16.205], [3.211, 5.416, 19.263], [4.47, 8.984, 11.907], [2.528, 9.734, 14.818], [2.315, 5.29, 14.106]]}, "notes_on_the_results": {"known_limit": "Where our DFT code holds a lanthanide's 4f shell in the core, it uses pslibrary's PAW files with an added f projector. That projector was set by agreement with VASP, so a repeat in VASP isn't wholly independent. "}, "run_times": ["melt and quench of 2 cells with the learned potential PET-MAD, 64 runs (165 atoms): 3,005 to 5,240 s each on 4 vCPUs (AMD EPYC).", "r²SCAN relaxation in our DFT code, 128 runs (165 atoms): 149 to 958 s each on 16 vCPUs (AMD EPYC, Intel Xeon).", "HSE06 single point in our DFT code, 4 runs (165 atoms): 611 to 1,019 s each on 16 vCPUs (AMD EPYC, Intel Xeon)."]}